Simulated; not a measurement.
{"formula": "SiC", "space_group": "R3m", "property": "large polarons", "method": {"name": "r²SCAN, by Fröhlich's model and Feynman's solution of it, from the band masses, the Born charges and the vibrations at Γ", "program": "dft", "known_error": "In our tests on six simple semiconductors and halides, the electrons' coupling lay within 20% of the value that follows from measurements in five (listed by Devreese, arXiv:cond-mat/0004497) and was half of it in CuCl (whose measured phonon we took from memory), and holes, edges of d or f bands and compounds of Pb, Bi or Po weren't tested."}, "notes": ["Masses are in electron masses, at the polar phonons' energy from each band edge, and α is the Fröhlich coupling. The model leaves out short-range forces, which can trap a carrier whatever its α.", "Here k is in the reciprocal vectors of the cell that is given.", "The remaining notes are on the crystal's structure and ground state.", "The gap in r²SCAN is typically 20 to 30% too narrow, by our tests."], "values": {"electron_frohlich_coupling": 0.375, "electron_polaron_binding_meV": 46, "electron_polaron_mass_m_e": 0.51, "hole_frohlich_coupling": 0.644, "hole_polaron_binding_meV": 79, "hole_polaron_mass_m_e": null, "mean_longitudinal_polar_phonon_meV": 121}, "structure": {"cell": {"a": 3.078, "c": 68.004}, "sites": [["Si", "3a", 0, 0, 0], ["Si", "3a", 0, 0, 0.0741], ["Si", "3a", 0, 0, 0.1482], ["Si", "3a", 0, 0, 0.2223], ["Si", "3a", 0, 0, 0.2963], ["Si", "3a", 0, 0, 0.4445], ["Si", "3a", 0, 0, 0.5926], ["Si", "3a", 0, 0, 0.7037], ["Si", "3a", 0, 0, 0.8519], ["C", "3a", 0, 0, 0.0278], ["C", "3a", 0, 0, 0.1019], ["C", "3a", 0, 0, 0.1759], ["C", "3a", 0, 0, 0.25], ["C", "3a", 0, 0, 0.3241], ["C", "3a", 0, 0, 0.4723], ["C", "3a", 0, 0, 0.6205], ["C", "3a", 0, 0, 0.7316], ["C", "3a", 0, 0, 0.8797]], "relaxed_in": "r²SCAN", "starting_structure": "a measured one from the Crystallography Open Database"}, "ground_state": {"method": "r²SCAN", "program": "dft", "energy_above_hull_meV_per_atom": 0, "magnetic_order": "none"}, "notes_on_the_results": {"notes": ["ε∞ is 6.62 and ε₀ is 9.95, and 1/ε∞ − 1/ε₀, as a mean over directions, is 0.0506. The longitudinal polar modes that screen most lie at about 121 meV.", "Electrons, at the zone-boundary point k = (0, 0.5, 1): the conductivity mass is 0.47, and α uses ⟨√m⟩² = 0.49. Summed over the polar modes, α is 0.37, and with a mean phonon of 121 meV the length √(ħ/2mω) is 8.0 Å. The polaron is bound by 45.5 meV, and its mass is 0.51. With the band's anisotropy, the coupling adds to the polaron's mass, to first order, as α = 0.44 would in a round band. By direction and band, the masses run from about 0.24 to 1.2 or more, so one mass stands for them only roughly.", "Holes, at Γ: the conductivity mass is 1.6, and α uses ⟨√m⟩² = 1.4, over 2 bands. Summed over the polar modes, α is 0.64, and with a mean phonon of 121 meV the length √(ħ/2mω) is 4.7 Å. That is only a few atomic spacings, so the model's values are rough. The polaron is bound by 78.6 meV, and its mass is 1.8. By direction and band, the masses run from about 0.79 to 2.5 or more, so one mass stands for them only roughly. By another interpolation of the bands, summed over the whole zone with any other valleys, the conductivity mass is about 1.4 instead, so the polaron's mass counts as no value.", "Each band within 0.12 eV of an edge is calculated out to 0.4 Å⁻¹ from it, and interpolated smoothly between the calculated directions. The conductivity mass is from the carriers' mean squared speed in those bands, by Boltzmann's weights. Their kT is set to two fifths of the phonons' energy, so that a parabolic band's current would be carried at that energy.", "For the coupling and the range of masses, a band is taken as a parabola in each direction, which understates α and the polaron's mass where it flattens further out. Where it doesn't reach the phonons' energy, the parabola is fitted where it comes nearest to that, and is rough. In the coupling, a split-off band counts by its Boltzmann factor at 300 K, or is left out if it's over 0.04 eV away and flat in some direction. A polaron's mass is the conductivity mass times the factor that Feynman's whole solution gives for the ellipsoid that best fits its band."]}, "run_times": {"this_property": ["r²SCAN DFPT Γ-point phonons, permittivity and Born charges with their ground state (18 atoms, 64 k-points, further k-points of its own for the field's response): 91 s on 4 vCPUs (Intel Xeon 6975P-C).", "r²SCAN single point with band energies (18 atoms, 64 k-points, bands at 98 k-points): 8 s on 16 vCPUs (AMD EPYC).", "r²SCAN single point with band energies (18 atoms, 64 k-points, bands at 56 k-points): 16 s on 4 vCPUs (AMD EPYC).", "Together these used 9.3 vCPU-minutes."]}}